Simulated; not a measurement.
{"formula": "MgO", "space_group": "Fm-3m", "property": "vacancy", "of": {"defect": "Mg vacancy", "charge": 0}, "method": {"name": "r²SCAN supercell, relaxed in a fixed cell", "program": "dft", "known_error": "In 25 pure metals the vacancy's energy was 0.3 eV from the measured one on average and up to 1.1 eV off, and five vacancies other than O's in compounds with a gap were 0.2 to 1.1 eV too low; no alloy or metallic compound was checked, and of magnetic compounds only two oxides, whose O vacancies were 0.3 and 0.9 eV too high."}, "notes": ["It is in a supercell of 96 atoms that repeats every 10.3 Å.", "In the compound the chemical potential of Mg is at most its element's, and wherever it is lower, the vacancy costs less by as much.", "Only the neutral defect was calculated, though in a crystal with a gap a charged one may cost less.", "The remaining notes are on the crystal's structure and ground state.", "The gap in r²SCAN is typically 20 to 30% too narrow, by our tests."], "caution": "Some of these results are doubtful; see the notes after them.", "values": {"formation_energy_with_its_atom_put_in_its_element_eV": 9.25, "the_same_with_no_atom_moved_eV": 9.92, "element_as": "hcp Mg (space group P6_3/mmc)", "change_of_net_moment_muB": 2.0}, "structure": {"cell": {"a": 4.204}, "sites": [["Mg", "4a", 0, 0, 0], ["O", "4b", 0.5, 0.5, 0.5]], "relaxed_in": "r²SCAN", "starting_structure": "a measured one from the Crystallography Open Database"}, "ground_state": {"method": "r²SCAN", "program": "dft", "energy_above_hull_meV_per_atom": 0, "magnetic_order": "none"}, "notes_on_the_results": {"notes": ["Relaxing moves the nearest atoms: 6 O by 0.11 Å outwards.", "The crystal's gap in r²SCAN is 5.69 eV, and the vacancy leaves 2.0 empty states about 0.1 eV above the valence band.", "Many real oxides, nitrides and halides trap a hole on one or two anions beside a cation's vacancy, and a functional without exact exchange tends to spread it. So such a vacancy's empty levels may lie much deeper in the gap, and nothing here shows that it is a shallow acceptor.", "A learned potential (PET-OMat) gave DFT its first guess, and found no other low minimum by pushing the atoms around this vacancy. A further starting structure for DFT had a new bond between two of the vacancy's anions. That gave no clearly lower form.", "The remaining notes are on the crystal's structure and ground state.", "Learned potentials relaxed some other structures of this formula and put them higher, and DFT didn't calculate them, so one may still be lower."]}, "run_times": {"this_property": ["The learned potential PET-OMat, relaxations of a supercell with a vacancy (95 atoms, 1 defect position): 38 s on 16 vCPUs (Intel Xeon).", "r²SCAN relaxation in a fixed cell, 5 runs (8 k-points): from 22 s (96 atoms, 4 steps) to 73 s (95 atoms, spin-polarised, 4 steps) on 16 vCPUs (AMD EPYC), summing to 4.0 min.", "r²SCAN single point, 10 runs (95 atoms, spin-polarised): from 35 s (8 k-points) to 68 s (3×3×3 k-mesh) on 16 vCPUs (AMD EPYC), summing to 7.7 min.", "r²SCAN single point, 2 runs (2 atoms): 5 s (384 k-points) and 8 s (1,296 k-points) on 4 vCPUs (AMD EPYC).", "Together these used 3.3 vCPU-hours.", "Its runs, timed or not, include those on the perfect crystal, but not any shared ones behind its element's energy."]}}